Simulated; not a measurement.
{"formula": "MnCo5", "space_group": "C2/m", "property": "relaxed structure and formation energy", "method": {"name": "r²SCAN", "program": "dft", "known_error": "On magnetic metals in our tests, it missed measured formation enthalpies by 0.08 eV per atom and volumes by 2% on average. Its competing phases and elements may have used any of our builds. Put on one zero, their energies agreed within 0.13 meV per atom in nine of ten, but about one magnetic run in fifty ended in another state."}, "notes": ["A learned potential took the relaxation's first steps, and DFT finished it. No distortion of lower symmetry was looked for, except any that an order of spins or orbitals brings, so the crystal may be unstable against one.", "The hull is built from a list of measured and predicted phases of these elements, in the same method. Most of those were relaxed by a learned potential and then loosely by DFT, which in a few left the potential's cell as it was.", "In our tests the cohesive energies of 22 transition metals missed by 0.4 eV per atom on average, and a compound carries its elements' errors in proportion.", "The states at the Fermi level are averaged over about 0.1 eV.", "A label such as Co1 counts that element's sites, in the structure's order.", "The formation energy is relative to antiferromagnetic δ-Mn (lower in r²SCAN than its usual form) and ferromagnetic fcc Co (lower in r²SCAN than its usual form).", "Our list of phases has no other structure of this formula, so none was compared.", "r²SCAN puts the magnetic metals Cr, Fe and Co too low in energy beside many of their compounds, so one that has been made can seem unstable, most of all where that element is among its competing phases. In our tests, the formation energies of CoSb, Co₂P, Zr₂Co, HfCo₂, FeGe, FeSi and Cr₃Si lay about 0.1 to 0.2 eV per atom above measured ones, but those of Pt's alloys with Cr or Fe (CrPt₃, FePt, FePt₃ and Fe₃Pt) lay about as far below.", "r²SCAN can give a metal moments that are too large, or that the real one lacks, and can choose the wrong order."], "structure": {"cell": {"a": 8.964, "b": 2.822, "c": 5.687, "beta": 108.46}, "sites": [["Mn", "2a", 0, 0, 0], ["Co", "2c", 0, 0, 0.5], ["Co", "4i", 0.3286, 0, 0.1707], ["Co", "4i", 0.3335, 0, 0.6614]], "relaxed_in": "r²SCAN", "before_relaxation": {"source": "a calculated one from the Alexandria database", "space_group": "Cm", "cell": {"a": 9.085, "b": 2.509, "c": 5.873, "beta": 104.36}, "sites": [["Mn", "2a", 0, 0, 0], ["Co", "2a", 0.0533, 0, 0.6091], ["Co", "2a", 0.3319, 0, 0.6651], ["Co", "2a", 0.3873, 0, 0.2762], ["Co", "2a", 0.6661, 0, 0.3344], ["Co", "2a", 0.7214, 0, 0.9412]]}}, "values": {"formation_energy_eV_per_atom": -0.074, "energy_above_hull_meV_per_atom": 2, "cohesive_energy_eV_per_atom": 4.55, "band_gap_eV": 0.0, "states_at_fermi_level_per_eV_per_atom": 0.79, "unenhanced_sommerfeld_coefficient_mJ_per_K2_per_mol_of_atoms": 1.87, "density_g_per_cm3": 8.51, "volume_Å3_per_atom": 11.37, "magnetic_order": "ferromagnetic", "kind_of_order_is_decided_in_this_method": true, "net_moment_μB_per_formula_unit": 12.9, "dimensions_of_bonding": 3, "is_polar": false, "nearest_neighbours_Å": {"Co–Co": 2.42, "Mn–Co": 2.47}, "neighbours": {"Mn": "12 Co at 2.47 to 2.84 Å and 2 Mn at 2.82 Å", "Co1": "12 Co (8 at 2.44 to 2.46 and 4 at 2.82 to 2.84 Å) and 2 Mn at 2.84 Å", "Co2": "11 Co (6 at 2.43 to 2.46 and 5 at 2.78 to 2.91 Å) and 3 Mn (2 at 2.50 and 1 at 2.79 Å)", "Co3": "12 Co (6 at 2.42 to 2.44 and 6 at 2.78 to 2.91 Å) and 2 Mn at 2.47 Å"}, "lowest_mixture_of_other_formulas": [{"formula": "MnCo2", "space_group": "Cmmm", "share_of_atoms": 0.5, "formation_energy_eV_per_atom": -0.151, "structure_is_from": "our own calculations"}, {"formula": "Co", "share_of_atoms": 0.5}], "energy_above_that_mixture_meV_per_atom": 2}, "notes_on_the_results": {"notes": ["The crystal's relaxation began in space group Cm with 6 atoms in the primitive cell, and ended within 0.03 Å of the higher symmetry of space group C2/m."]}, "run_times": {"relaxation_and_ground_state": ["The learned potential PET-OMat, first guess at the structure, which DFT may not use (6 atoms): 8 s on 4 vCPUs (AMD EPYC).", "r²SCAN single point, 15 runs (6 atoms, spin-polarised): from 15 s (144 k-points) to 64 s (480 k-points, light settings) on 4 vCPUs (Intel Xeon), summing to 8.6 min.", "r²SCAN single point, 17 runs (spin-polarised): from 5 s to 32 s (both of those: 12 atoms, 240 k-points, light settings) on 16 vCPUs, summing to 4.5 min.", "r²SCAN relaxation, 10 runs (spin-polarised): from 28 s (6 atoms, 540 k-points, 9 steps) to 3.8 min (24 atoms, 144 k-points, 7 steps) on 16 vCPUs, summing to 18 min.", "r²SCAN single point with band energies, 2 runs (6 atoms, 1,536 k-points, spin-polarised): 40 s (bands at 434 k-points) and 58 s (bands at 435 k-points) on 16 vCPUs (Intel Xeon).", "Together these used 6.9 vCPU-hours."]}}